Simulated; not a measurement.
{"material": "amorphous Ti₀.₉Sc₀.₁O₁.₉₅ on monolayer WSe₂", "family": "amorphous insulators on monolayer channels", "design": {"channel": "WSe2", "host": "Ti", "guest": "Sc", "share": 0.1, "nitrogen": 0}, "what": "one periodic stack of amorphous Ti₀.₉Sc₀.₁O₁.₉₅ and monolayer WSe₂, with two interfaces", "formula": "Sc4Ti38W12H8O86Se24", "method": "A stack is periodic, with one perfect trigonal prismatic sheet of 12 formula units between the two faces of a film of the insulator. The film was melted and quenched alone by the learned potential PET-MAD, with every mass set to 25 u, and four hydrogens on each face, which extra anions balance (two H₂O in an oxide). Restraints kept it within 21 Å, the anions apart, and each hydrogen on an anion near its face. That potential, with D3's dispersion, laid the sheet on the film and set the stack's height. Then r²SCAN+rVV10 relaxed its atoms for up to about eight steps at Γ, and r²SCAN at one other k-point lined up the sheet and the film's middle by the potentials at their atoms. The insulator's edges are medians over 6 cells of the glass alone, which PET-MAD quenched and r²SCAN relaxed. They are from PBE0 with 1/ε∞ of exact exchange, in one snapshot of PET-MAD's zero-point and 300 K vibrations. The sheet is cut from the 2H crystal, as r²SCAN+rVV10 relaxes that. Its edges are the free sheet's in HSE06, each moved as spin–orbit coupling moves r²SCAN's. The code is our DFT code, but for the crystal, the spin–orbit shifts and the glass's ε∞, which are VASP's.", "check_against_measurements": {"summary": "This method failed its check, against 20 barriers for holes by photoemission on MoS₂ and WS₂ of one or more layers. A change of insulator was 1.31 eV off (root mean square), where 0.5 was allowed and predicting no change gives 1.28. The values were 1.0 eV off, and the worst, one each of TiO₂ and ZnO, 2.5 eV. Three changes of channel on silica were 0.95 eV off, against 0.57. Six conduction edges by internal photoemission were from 0.4 eV too low to 1.4 eV too high. These figures are from before hydrogen was tethered to the anions in the melt. The channel's gap, which the barrier for electrons subtracts, is unchecked, as are the density, the permittivity and the bonds.", "properties": {}}, "caveats": ["The barriers rest on the dipoles of the film's faces, which the potential and the assumed amount of hydrogen set, and the standard errors leave that out. The potential feels no long-range field, and nothing keeps a film unpolarised. So a stack's barriers are for the film's middle, between faces whose own can differ by 2 eV. An insulator that is grown on a sheet may meet it quite differently, and its screening of the sheet's gap isn't included.", "A stack has a gap if r²SCAN gives it over 0.3 eV at its one k-point. The others are averaged in, and the mean is unsound if they are the majority.", "By our own rule, a cell is partly crystallised if its cations' strongest Bragg peak is over half a perfect crystal's. Glassy ones have 0.15 to 0.4 of it, and some lie between.", "The hybrid's gaps of these glasses can miss those of real films by about 2 eV either way. Silica's is 9.9 eV against a measured 8.9 (Afanas'ev and Stesmans, 2000).", "The quick quench leaves defects in some films, such as molecules of water, or silicon with under four anions."], "this_stack": {"electron_barrier_ev": -0.465, "hole_barrier_ev": 3.47, "r2scan_gap_at_one_k_point_ev": 1.017}, "mean_of_all_stacks": {"electron_barrier_ev": -0.298, "hole_barrier_ev": 3.301, "percent_with_a_gap": 100.0}, "partly_crystallised": false, "strongest_bragg_peak_of_the_cations": 0.179, "closest_pair_across_without_hydrogen": {"atoms": "Se–O", "angstrom": 2.93}, "hydrogens_on_no_anion": 0, "quench_ps": 14.4, "structure_from_learned_potential": {"lattice_angstrom": [[11.424, 0.0, 0.0], [-5.712, 9.894, 0.0], [0.0, 0.0, 23.914]], "sites_fractional": [["W", 0.1785, 0.6643, 0.0629], ["Se", 0.8474, 0.3332, 0.9924], ["Se", 0.8472, 0.3326, 0.1313], ["W", 0.345, 0.9976, 0.0626], ["Se", 0.013, 0.6665, 0.9932], ["Se", 0.012, 0.6647, 0.1326], ["W", 0.179, 0.1651, 0.0626], ["Se", 0.8442, 0.8317, 0.9951], ["Se", 0.8453, 0.8314, 0.1334], ["W", 0.3451, 0.4986, 0.0625], ["Se", 0.0118, 0.1638, 0.9933], ["Se", 0.0127, 0.1662, 0.1321], ["W", 0.5127, 0.8318, 0.0633], ["Se", 0.1796, 0.4991, 0.9926], ["Se", 0.1789, 0.4981, 0.1322], ["W", 0.5137, 0.3326, 0.062], ["Se", 0.1779, 0.9977, 0.9932], ["Se", 0.1801, 0.9995, 0.1323], ["W", 0.6784, 0.6645, 0.0637], ["Se", 0.3456, 0.3316, 0.9929], ["Se", 0.3471, 0.3324, 0.131], ["W", 0.8452, 0.9985, 0.0638], ["Se", 0.513, 0.6647, 0.9938], ["Se", 0.5111, 0.6644, 0.1328], ["W", 0.682, 0.1652, 0.0619], ["Se", 0.3451, 0.8311, 0.9937], ["Se", 0.3452, 0.8315, 0.1323], ["W", 0.8463, 0.4992, 0.0624], ["Se", 0.5129, 0.1643, 0.9928], ["Se", 0.5152, 0.1646, 0.1302], ["W", 0.0121, 0.8318, 0.0634], ["Se", 0.68, 0.4999, 0.9929], ["Se", 0.6787, 0.4969, 0.1322], ["W", 0.0135, 0.3325, 0.0622], ["Se", 0.6802, 0.9974, 0.9936], ["Se", 0.6787, 0.9993, 0.1329], ["O", 0.4056, 0.6156, 0.8461], ["O", 0.6601, 0.5653, 0.6069], ["Ti", 0.9953, 0.5666, 0.5531], ["O", 0.1848, 0.2413, 0.2488], ["O", 0.7058, 0.7715, 0.8221], ["Ti", 0.6648, 0.4593, 0.5209], ["O", 0.9007, 0.4569, 0.7909], ["Ti", 0.1261, 0.2, 0.7666], ["O", 0.239, 0.4921, 0.2727], ["O", 0.7161, 0.2468, 0.2502], ["Ti", 0.7232, 0.7602, 0.6142], ["O", 0.4782, 0.8636, 0.3758], ["O", 0.3508, 0.9442, 0.7411], ["O", 0.4514, 0.5256, 0.6838], ["O", 0.0421, 0.2097, 0.5848], ["O", 0.0505, 0.8713, 0.4453], ["O", 0.5806, 0.6863, 0.3592], ["Ti", 0.8856, 0.05, 0.5658], ["O", 0.591, 0.9155, 0.4646], ["O", 0.0078, 0.2511, 0.788], ["O", 0.4262, 0.2152, 0.2342], ["O", 0.306, 0.7099, 0.4867], ["O", 0.1397, 0.7634, 0.5425], ["O", 0.5491, 0.4142, 0.4452], ["O", 0.5444, 0.1525, 0.4217], ["Sc", 0.4869, 0.3724, 0.7282], ["Ti", 0.5614, 0.8019, 0.8214], ["O", 0.8392, 0.4173, 0.6704], ["Ti", 0.9208, 0.4045, 0.4473], ["O", 0.9675, 0.3933, 0.529], ["Ti", 0.7297, 0.6325, 0.7864], ["Ti", 0.7677, 0.3664, 0.739], ["O", 0.3828, 0.2873, 0.6513], ["O", 0.2027, 0.6885, 0.3206], ["O", 0.9386, 0.0154, 0.4978], ["Ti", 0.6438, 0.603, 0.4182], ["O", 0.9528, 0.8411, 0.8837], ["O", 0.2964, 0.1501, 0.341], ["Ti", 0.6396, 0.3422, 0.4067], ["O", 0.4355, 0.9865, 0.2764], ["O", 0.1115, 0.136, 0.6914], ["Ti", 0.1949, 0.0494, 0.4041], ["Ti", 0.4541, 0.4641, 0.6052], ["O", 0.323, 0.7295, 0.6576], ["O", 0.7385, 0.6271, 0.4906], ["Sc", 0.5527, 0.0706, 0.7397], ["Ti", 0.5357, 0.166, 0.2688], ["O", 0.7633, 0.2041, 0.7492], ["Ti", 0.2921, 0.5642, 0.4491], ["O", 0.4499, 0.7396, 0.2754], ["O", 0.4822, 0.8667, 0.5671], ["O", 0.9821, 0.5929, 0.4778], ["O", 0.5475, 0.1741, 0.5609], ["Ti", 0.9186, 0.9242, 0.8271], ["O", 0.1488, 0.6065, 0.8563], ["Ti", 0.3731, 0.8238, 0.3122], ["Ti", 0.8291, 0.101, 0.7862], ["O", 0.3118, 0.5392, 0.3725], ["O", 0.4833, 0.6411, 0.5863], ["O", 0.5702, 0.259, 0.7472], ["O", 0.3558, 0.9627, 0.4981], ["O", 0.9033, 0.7973, 0.7654], ["O", 0.6391, 0.8119, 0.6634], ["O", 0.2052, 0.4983, 0.7584], ["Ti", 0.3376, 0.263, 0.2838], ["Ti", 0.5434, 0.7745, 0.5175], ["O", 0.1044, 0.5178, 0.414], ["Ti", 0.9479, 0.9072, 0.6997], ["Ti", 0.2944, 0.7627, 0.5792], ["O", 0.8826, 0.0024, 0.7458], ["O", 0.214, 0.4155, 0.4922], ["O", 0.7578, 0.8066, 0.4293], ["O", 0.0957, 0.06, 0.8101], ["O", 0.3066, 0.3291, 0.7711], ["Ti", 0.1298, 0.4947, 0.3344], ["O", 0.4811, 0.3692, 0.5475], ["O", 0.8367, 0.7381, 0.6659], ["Sc", 0.1601, 0.7738, 0.457], ["O", 0.6244, 0.9677, 0.7874], ["O", 0.7753, 0.5243, 0.2647], ["O", 0.7853, 0.5724, 0.8443], ["Ti", 0.4287, 0.5882, 0.3118], ["Ti", 0.5922, 0.0586, 0.5889], ["O", 0.7398, 0.3746, 0.474], ["Ti", 0.123, 0.3918, 0.5559], ["O", 0.03, 0.3066, 0.3371], ["O", 0.0582, 0.0897, 0.3889], ["Ti", 0.0943, 0.865, 0.5974], ["O", 0.8502, 0.0319, 0.8523], ["Ti", 0.9495, 0.1609, 0.3836], ["O", 0.7747, 0.0187, 0.3638], ["O", 0.9242, 0.2467, 0.4425], ["O", 0.4831, 0.6331, 0.4657], ["Ti", 0.4626, 0.6915, 0.6734], ["O", 0.001, 0.6653, 0.6252], ["O", 0.195, 0.0675, 0.5815], ["Ti", 0.6482, 0.8681, 0.3953], ["Ti", 0.8197, 0.5605, 0.6457], ["O", 0.7171, 0.8371, 0.5442], ["O", 0.8233, 0.3779, 0.3773], ["O", 0.4653, 0.7122, 0.7504], ["Sc", 0.3722, 0.1411, 0.5307], ["O", 0.1214, 0.689, 0.7415], ["O", 0.5779, 0.0525, 0.6613], ["O", 0.2654, 0.3895, 0.6007], ["O", 0.8862, 0.9532, 0.6289], ["O", 0.2821, 0.9187, 0.3962], ["O", 0.5438, 0.5235, 0.7856], ["O", 0.283, 0.1487, 0.4599], ["O", 0.5948, 0.2898, 0.3271], ["O", 0.5293, 0.8602, 0.8878], ["O", 0.984, 0.4837, 0.284], ["O", 0.4484, 0.4461, 0.2921], ["O", 0.7237, 0.5432, 0.375], ["Ti", 0.4506, 0.9777, 0.4349], ["O", 0.1638, 0.5671, 0.5803], ["Ti", 0.7883, 0.3903, 0.2989], ["O", 0.2779, 0.8962, 0.617], ["Ti", 0.2026, 0.2049, 0.627], ["O", 0.1008, 0.8967, 0.6771], ["Ti", 0.2334, 0.8272, 0.6969], ["Ti", 0.8982, 0.8447, 0.4837], ["O", 0.7626, 0.101, 0.5669], ["O", 0.8077, 0.4862, 0.5706], ["O", 0.7184, 0.5159, 0.7223], ["O", 0.9409, 0.8118, 0.5558], ["Ti", 0.3726, 0.5299, 0.7824], ["Ti", 0.0889, 0.5484, 0.7861], ["H", 0.7402, 0.5657, 0.29], ["H", 0.1035, 0.1663, 0.2344], ["H", 0.2039, 0.3979, 0.261], ["H", 0.0168, 0.5736, 0.2695], ["H", 0.9106, 0.7433, 0.8818], ["H", 0.2406, 0.6256, 0.8636], ["H", 0.4784, 0.7856, 0.913], ["H", 0.8371, 0.5277, 0.8335]]}, "structure_after_r2scan": {"lattice_angstrom": [[11.424, 0.0, 0.0], [-5.712, 9.894, 0.0], [0.0, 0.0, 23.914]], "sites_fractional": [["W", 0.1916, 0.6382, 0.068], ["Se", 0.8598, 0.3065, 0.9971], ["Se", 0.8633, 0.307, 0.1369], ["W", 0.3592, 0.973, 0.0688], ["Se", 0.0256, 0.6403, 0.9981], ["Se", 0.0255, 0.6383, 0.1383], ["W", 0.1936, 0.1392, 0.0673], ["Se", 0.858, 0.8044, 1.0], ["Se", 0.8587, 0.8051, 0.1387], ["W", 0.3594, 0.4743, 0.0666], ["Se", 0.0253, 0.1371, 0.9976], ["Se", 0.0268, 0.1402, 0.1366], ["W", 0.5275, 0.807, 0.0685], ["Se", 0.1931, 0.4743, 0.9966], ["Se", 0.1927, 0.4718, 0.1369], ["W", 0.5268, 0.3066, 0.0675], ["Se", 0.1929, 0.9716, 0.9982], ["Se", 0.1931, 0.9741, 0.1385], ["W", 0.6916, 0.6379, 0.0687], ["Se", 0.36, 0.3063, 0.9972], ["Se", 0.3597, 0.309, 0.1359], ["W", 0.8585, 0.9718, 0.0685], ["Se", 0.528, 0.6417, 0.9977], ["Se", 0.5247, 0.6384, 0.138], ["W", 0.6956, 0.1394, 0.0677], ["Se", 0.3589, 0.8061, 0.9995], ["Se", 0.3586, 0.805, 0.1382], ["W", 0.8592, 0.4725, 0.0678], ["Se", 0.5267, 0.1384, 0.9984], ["Se", 0.5302, 0.1408, 0.1371], ["W", 0.0267, 0.8065, 0.0688], ["Se", 0.6929, 0.4731, 0.9978], ["Se", 0.692, 0.471, 0.1378], ["W", 0.0275, 0.3069, 0.0664], ["Se", 0.6943, 0.9726, 0.9981], ["Se", 0.6934, 0.9731, 0.1388], ["O", 0.4064, 0.6335, 0.8405], ["O", 0.6487, 0.5642, 0.6176], ["Ti", 0.9923, 0.578, 0.552], ["O", 0.1753, 0.2318, 0.2611], ["O", 0.7013, 0.7841, 0.8168], ["Ti", 0.6547, 0.4368, 0.521], ["O", 0.8936, 0.4567, 0.7913], ["Ti", 0.1225, 0.2151, 0.7644], ["O", 0.2359, 0.4911, 0.2741], ["O", 0.7316, 0.3007, 0.2494], ["Ti", 0.7149, 0.7613, 0.6159], ["O", 0.4761, 0.8608, 0.3741], ["O", 0.3484, 0.9483, 0.7332], ["O", 0.4302, 0.5323, 0.6849], ["O", 0.0344, 0.2175, 0.582], ["O", 0.0311, 0.8631, 0.4387], ["O", 0.5718, 0.6718, 0.3626], ["Ti", 0.8786, 0.0557, 0.5632], ["O", 0.5934, 0.9112, 0.4638], ["O", 0.9969, 0.2583, 0.7827], ["O", 0.4115, 0.1995, 0.2386], ["O", 0.3075, 0.7405, 0.4755], ["O", 0.1393, 0.7801, 0.5327], ["O", 0.5419, 0.3952, 0.4399], ["O", 0.5422, 0.1306, 0.4206], ["Sc", 0.4813, 0.3794, 0.7267], ["Ti", 0.5551, 0.8152, 0.8185], ["O", 0.8467, 0.4336, 0.6701], ["Ti", 0.9116, 0.4061, 0.4455], ["O", 0.9601, 0.4019, 0.5332], ["Ti", 0.7284, 0.6435, 0.7848], ["Ti", 0.766, 0.3741, 0.7371], ["O", 0.3775, 0.2966, 0.6486], ["O", 0.2265, 0.7073, 0.3148], ["O", 0.9352, 0.0146, 0.4976], ["Ti", 0.6413, 0.5855, 0.4161], ["O", 0.9426, 0.857, 0.8827], ["O", 0.288, 0.1318, 0.3477], ["Ti", 0.6282, 0.3128, 0.4061], ["O", 0.4806, 0.002, 0.2728], ["O", 0.1034, 0.1463, 0.6897], ["Ti", 0.1821, 0.047, 0.4102], ["Ti", 0.4506, 0.4698, 0.6058], ["O", 0.3153, 0.7382, 0.6518], ["O", 0.722, 0.6061, 0.4897], ["Sc", 0.549, 0.0784, 0.7265], ["Ti", 0.5507, 0.1794, 0.2627], ["O", 0.758, 0.2093, 0.7367], ["Ti", 0.2914, 0.5794, 0.4477], ["O", 0.4692, 0.7328, 0.2733], ["O", 0.4843, 0.8616, 0.5659], ["O", 0.9571, 0.5876, 0.4782], ["O", 0.5714, 0.2318, 0.5552], ["Ti", 0.9067, 0.9342, 0.825], ["O", 0.1488, 0.6193, 0.8526], ["Ti", 0.4004, 0.8294, 0.3035], ["Ti", 0.8172, 0.1066, 0.7798], ["O", 0.303, 0.5433, 0.3739], ["O", 0.4905, 0.6493, 0.5874], ["O", 0.5674, 0.2665, 0.7412], ["O", 0.4059, 0.9962, 0.5159], ["O", 0.9019, 0.8086, 0.7635], ["O", 0.6361, 0.8171, 0.6645], ["O", 0.1988, 0.5024, 0.7573], ["Ti", 0.3299, 0.2471, 0.2907], ["Ti", 0.5484, 0.7752, 0.5192], ["O", 0.0969, 0.5459, 0.4116], ["Ti", 0.947, 0.9189, 0.6986], ["Ti", 0.2957, 0.7844, 0.5696], ["O", 0.8677, 0.0049, 0.7405], ["O", 0.1998, 0.4241, 0.4876], ["O", 0.7454, 0.7931, 0.4303], ["O", 0.0845, 0.0697, 0.8043], ["O", 0.3055, 0.3402, 0.7695], ["Ti", 0.1276, 0.5096, 0.333], ["O", 0.4713, 0.3836, 0.5442], ["O", 0.8399, 0.7487, 0.6642], ["Sc", 0.1278, 0.7442, 0.4451], ["O", 0.6163, 0.9792, 0.7794], ["O", 0.7647, 0.5573, 0.2639], ["O", 0.7816, 0.5845, 0.8438], ["Ti", 0.4227, 0.577, 0.3137], ["Ti", 0.5782, 0.076, 0.5716], ["O", 0.7353, 0.3608, 0.4735], ["Ti", 0.1194, 0.4033, 0.5531], ["O", 0.0271, 0.3243, 0.3394], ["O", 0.0609, 0.1093, 0.3935], ["Ti", 0.0896, 0.8726, 0.5942], ["O", 0.8393, 0.0431, 0.8472], ["Ti", 0.9478, 0.1722, 0.3839], ["O", 0.7768, 0.0181, 0.367], ["O", 0.9265, 0.2535, 0.4453], ["O", 0.4678, 0.6304, 0.4695], ["Ti", 0.453, 0.7016, 0.6703], ["O", 0.0082, 0.6774, 0.6231], ["O", 0.1882, 0.0785, 0.5815], ["Ti", 0.6453, 0.8642, 0.3953], ["Ti", 0.8201, 0.5712, 0.6466], ["O", 0.721, 0.8337, 0.5433], ["O", 0.8128, 0.3666, 0.3776], ["O", 0.4572, 0.7279, 0.7465], ["Sc", 0.3734, 0.1613, 0.5359], ["O", 0.1125, 0.6914, 0.7382], ["O", 0.5587, 0.0659, 0.644], ["O", 0.2592, 0.4, 0.5989], ["O", 0.8835, 0.9601, 0.6258], ["O", 0.2751, 0.9225, 0.4119], ["O", 0.5423, 0.5346, 0.7818], ["O", 0.2746, 0.1423, 0.4666], ["O", 0.5837, 0.2869, 0.327], ["O", 0.5327, 0.881, 0.8838], ["O", 0.9778, 0.5201, 0.2961], ["O", 0.4374, 0.4305, 0.3015], ["O", 0.7324, 0.5384, 0.3724], ["Ti", 0.4382, 0.9576, 0.4411], ["O", 0.1732, 0.5889, 0.5696], ["Ti", 0.7771, 0.4286, 0.3036], ["O", 0.2699, 0.9051, 0.6126], ["Ti", 0.1916, 0.2152, 0.6248], ["O", 0.0989, 0.9072, 0.6744], ["Ti", 0.2243, 0.828, 0.6919], ["Ti", 0.8876, 0.8416, 0.483], ["O", 0.7468, 0.0969, 0.5582], ["O", 0.8041, 0.4999, 0.5714], ["O", 0.7242, 0.5284, 0.7229], ["O", 0.9345, 0.8059, 0.5529], ["Ti", 0.3714, 0.5431, 0.7768], ["Ti", 0.0826, 0.5537, 0.7843], ["H", 0.7521, 0.6197, 0.2867], ["H", 0.113, 0.1742, 0.2326], ["H", 0.2001, 0.3946, 0.2652], ["H", 0.015, 0.6033, 0.275], ["H", 0.9104, 0.7608, 0.8844], ["H", 0.2386, 0.6335, 0.8609], ["H", 0.4615, 0.8235, 0.9093], ["H", 0.8296, 0.535, 0.8356]]}, "definitions": "The barrier for holes is the channel's valence edge less the insulator's, and that for electrons is the insulator's conduction edge less the channel's. By our own rule, the glass's valence edge passes over one filled level for every 20 anions, which in oxides usually puts it 0.2 to 0.7 eV under the highest, and with nitrogen can put it further. Its conduction edge passes over up to as many empty levels that are spread over fewer than ten atoms.", "run_times": ["r²SCAN and HSE06 on the channel in our DFT code, 2 runs (3 to 12 atoms): 24 to 45 s each on 16 vCPUs (AMD EPYC, Intel Xeon).", "melt, quench and vibrations of the glass with PET-MAD, 6 runs (106 atoms): 1,578 to 1,669 s each on 4 vCPUs (AMD EPYC).", "r²SCAN relaxation of the glass in our DFT code, 6 runs (106 atoms): 140 to 824 s each on 16 vCPUs (AMD EPYC, Intel Xeon).", "levels of the glass in our DFT code, once with HSE06 and twice with dielectric-dependent PBE0, 6 runs (106 atoms): 296 to 1,146 s each on 16 vCPUs (AMD EPYC, Intel Xeon).", "melt and quench of the film with PET-MAD, 16 runs (136 atoms): 1,655 to 2,268 s each on 4 vCPUs (AMD EPYC).", "relaxation of the sheet on the film with PET-MAD and D3, 16 runs (172 atoms): 374 to 688 s each on 4 vCPUs (AMD EPYC, Intel Xeon).", "r²SCAN+rVV10 relaxation of the stack in our DFT code, 16 runs (172 atoms): 77 to 213 s each on 16 vCPUs (AMD EPYC, Intel Xeon)."]}